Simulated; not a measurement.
{"formula": "SrAgZnSi2", "space_group": "I-4m2", "property": "optical response and colour of a metal", "method": {"name": "r²SCAN", "program": "dft", "known_error": "In our tests on 21 metals, its reflectance near 633 nm missed the measured one by 4 percentage points in the median, but by 19 to 28 in copper, TiN and AuAl₂, and in an earlier test by 38 in VN."}, "notes": ["The spectrum is that of independent particles, without local fields or spin–orbit coupling. The free electrons' damping isn't calculated, but taken as 0.1 eV. The transitions between bands are smeared by 0.1 eV, and their lifetimes, which would smooth peaks and dips, are left out.", "A reflectance is a flat surface's at normal incidence, and the colour is that of its mirror reflection in daylight. They and ε are means over polarisations. The film is free-standing and has that mean ε, and the sunlight is AM1.5G. The sphere is far smaller than the wavelength, and a value for a range is a mean over photon energy.", "r²SCAN puts the filled d bands of Ag too high, so any transitions from them begin too low, in a true metal by some tenths of an eV.", "The lowest plasmon is taken as the first energy at which ε₁ rises through zero with an ε₂ under 2, or under 5 if that zero is sharp. The strongest peak of energy loss can lie far higher. Over 8 eV ε₁ often grazes zero, so the plasmon can be many eV wide, and another zero could have counted. Its energy hasn't been tested against measurement."], "structure": {"cell": {"a": 4.313, "c": 10.517}, "sites": [["Sr", "2a", 0, 0, 0], ["Ag", "2c", 0, 0.5, 0.25], ["Zn", "2d", 0, 0.5, 0.75], ["Si", "4e", 0, 0, 0.3872]], "relaxed_in": "r²SCAN", "starting_structure": "a calculated one from the Open Quantum Materials Database"}, "values": {"unscreened_plasma_energy_of_free_electrons_eV": 4.75, "least_unscreened_plasma_energy_over_polarisations_eV": 4.38, "polarisation_of_plasmon_and_onset": "across c", "lowest_plasmon_eV": 13.79, "interband_onset_eV": null, "reflectance_percent": {"450 nm": 45, "550 nm": 44, "633 nm": 43, "650 nm": 43}, "permittivity_at_633_nm": {"ε1": 4.9, "ε2": 16}, "interband_ε2": {"0.5 eV": 7.4, "0.75 eV": 9.4, "1 eV": 7.8, "1.25 eV": 6.6, "1.5 eV": 16, "2 eV": 15, "3 eV": 17, "5 eV": 7.1}, "colour_CIELAB": {"L*": 72, "a*": 1, "b*": -1, "C*": 2}, "sunlight_absorbed_by_an_opaque_piece_percent": 51, "daylight_through_a_10_nm_film_percent": 31, "width_of_hyperbolic_range_eV": 0.08, "absorption_of_a_small_sphere_in_water_um2_per_um3": {"400 to 700 nm": 12, "700 to 1350 nm": 9.1}, "mean_interband_ε2_from_800_to_2500_nm": 8.9}, "ground_state": {"method": "r²SCAN", "program": "dft", "energy_above_hull_meV_per_atom": 0, "magnetic_order": "none"}, "notes_on_the_results": {"notes": ["The free electrons' plasma energy is 4.75 eV (4.9 across c and 4.4 along c). The plasmon is given for light polarised across c, where the crystal conducts best. That polarisation's ε₁ first rises through zero at 1.35 eV, but with an ε₂ of 6.1 that is too damped to count as a plasmon. The lowest zero that is sharp, or has little loss, is the plasmon at 13.79 eV.", "Up to 8 eV, the mean ε₂ of the transitions between bands has local peaks of 9.8 at 0.8 eV, 18 at 1.7 eV and 18 at 3.1 eV. For light polarised across c, the ε₂ of the transitions between bands is already over 1 at 0.3 eV, the lowest energy that is looked at, so no onset is given. A clear window, in which it stays under 1 just above the plasmon, is looked for only where the plasmon lies under 5 eV.", "At 633 nm, by axis, ε is 7.9 + 9.1i across c and −1.2 + 29i along c. Depending on the polarisation, it reflects 35% across c and 60% along c, a contrast of 25 points.", "Between 0.5 and 5 eV, a small sphere of it in water absorbs with its most prominent peak at 1.29 eV, where its cross-section for each volume is 14 μm² per μm³ and ε is −2.2 + 6.4i for the polarisation that absorbs most. By 5 eV that cross-section has risen further, to 79. The sphere's plasmon needs ε₁ near −3.5 and a small ε₂.", "From 1.01 eV to 1.09 eV the crystal is hyperbolic: ε₁ is negative for one polarisation and positive for another, and in both larger in size than ε₂. The loss matters least at 1.03 eV, where ε is −12 + 10i across c and 9.0 + 7.5i along c. Its lower end is set by the positive ε₁, and just beyond it ε is 7.2 + 7.6i along c. Its upper end is set by the negative ε₁, and just beyond it ε is −8.8 + 9.0i across c."]}, "run_times": {"this_property": ["r²SCAN single point with independent-particle optics (5 atoms, 576 k-points, 34 empty bands): 96 s on 4 vCPUs (AMD EPYC)."]}}